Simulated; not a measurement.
{"formula": "Ti3Cu4In2", "space_group": "P-3m1", "property": "optical response and colour of a metal", "method": {"name": "r²SCAN", "program": "dft", "known_error": "In our tests on 21 metals, its reflectance near 633 nm missed the measured one by 4 percentage points in the median, but by 19 to 28 in copper, TiN and AuAl₂, and in an earlier test by 38 in VN."}, "notes": ["The spectrum is that of independent particles, without local fields or spin–orbit coupling. The free electrons' damping isn't calculated, but taken as 0.1 eV. The transitions between bands are smeared by 0.1 eV, and their lifetimes, which would smooth peaks and dips, are left out.", "A reflectance is a flat surface's at normal incidence, and the colour is that of its mirror reflection in daylight. They and ε are means over polarisations. The film is free-standing and has that mean ε, and the sunlight is AM1.5G. The sphere is far smaller than the wavelength, and a value for a range is a mean over photon energy.", "r²SCAN puts the filled d bands of Cu too high, so any transitions from them begin too low, in a true metal by some tenths of an eV. These are the figures of the magnetic order that is given, and can change much with that order. The plasma energy and colour can be far off if the moments are false.", "The lowest plasmon is taken as the first energy at which ε₁ rises through zero with an ε₂ under 2, or under 5 if that zero is sharp. The strongest peak of energy loss can lie far higher. Over 8 eV ε₁ often grazes zero, so the plasmon can be many eV wide, and another zero could have counted. Its energy hasn't been tested against measurement.", "The remaining notes are on the crystal's structure and ground state.", "r²SCAN can give a metal moments that are too large, or that the real one lacks, and can choose the wrong order."], "values": {"unscreened_plasma_energy_of_free_electrons_eV": 2.71, "least_unscreened_plasma_energy_over_polarisations_eV": 2.66, "polarisation_of_plasmon_and_onset": "none, as they are those of the mean ε", "lowest_plasmon_eV": 14.25, "interband_onset_eV": null, "reflectance_percent": {"450 nm": 48, "550 nm": 49, "633 nm": 50, "650 nm": 51}, "permittivity_at_633_nm": {"ε1": 3.9, "ε2": 20}, "interband_ε2": {"0.5 eV": 37, "0.75 eV": 33, "1 eV": 25, "1.25 eV": 22, "1.5 eV": 24, "2 eV": 19, "3 eV": 14, "5 eV": 11}, "colour_CIELAB": {"L*": 75, "a*": 0, "b*": 1, "C*": 1}, "sunlight_absorbed_by_an_opaque_piece_percent": 48, "daylight_through_a_10_nm_film_percent": 25, "width_of_hyperbolic_range_eV": 0.0, "absorption_of_a_small_sphere_in_water_um2_per_um3": {"400 to 700 nm": 14, "700 to 1350 nm": 5.1}, "mean_interband_ε2_from_800_to_2500_nm": 27}, "structure": {"cell": {"a": 4.385, "c": 8.247}, "sites": [["Ti", "1a", 0, 0, 0], ["Ti", "2d", "1/3", "2/3", 0.4245], ["Cu", "2c", 0, 0, 0.349], ["Cu", "2d", "1/3", "2/3", 0.0972], ["In", "2d", "1/3", "2/3", 0.7765]], "relaxed_in": "r²SCAN", "starting_structure": "a calculated one from the Alexandria database"}, "ground_state": {"method": "r²SCAN", "program": "dft", "energy_above_hull_meV_per_atom": 31, "magnetic_order": "ferromagnetic"}, "notes_on_the_results": {"notes": ["The mean ε₁ first rises through zero at 0.61 eV, but with an ε₂ of 37 that is too damped to count as a plasmon. The lowest zero that is sharp, or has little loss, is the plasmon at 14.25 eV.", "Up to 8 eV, the mean ε₂ of the transitions between bands has a local peak of 15 at 4.5 eV. It is already over 1 at 0.3 eV, the lowest energy that is looked at, so no onset is given. A clear window, in which it stays under 1 just above the plasmon, is looked for only where the plasmon lies under 5 eV.", "At 633 nm, depending on the polarisation, it reflects 52% across c and 48% along c, a contrast of 4 points.", "The absorption of a small sphere of it in water has no strong, clear peak between 0.5 and 5 eV, but rises to 47 μm² per μm³ by 5 eV. The sphere's plasmon needs ε₁ near −3.5 and a small ε₂.", "From 2.85 eV to 3.10 eV, ε₁ is negative for one polarisation and positive for another, and that is the widest of several such stretches. But to count as hyperbolic it has to be larger in size than ε₂ in both, and no such range is 0.05 eV wide. Within that stretch it comes nearest at 3.00 eV, where ε is 1.4 + 14i across c and −0.49 + 13i along c."]}, "run_times": {"this_property": ["r²SCAN single point with independent-particle optics (9 atoms, 1,152 k-points, 58 empty bands, k·p interpolation between the k-points, spin-polarised): 27 min on 16 vCPUs (AMD EPYC)."]}}